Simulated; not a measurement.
{"formula": "Sr4FeRh2O9", "space_group": "P321", "property": "effective masses", "method": {"name": "r²SCAN+U without spin–orbit coupling or phonons, as the bare bands' conductivity masses, averaged over each edge's carriers at 300 K", "program": "The DFT code and BoltzTraP2 26.3.1"}, "notes": ["A carrier's mass is the harmonic mean over directions.", "The distance to the next band is the least at one k-point, among the states within 0.1 eV of the edge.", "A density-of-states mass is that of one band with both spins which would hold as many carriers.", "The moments are held in their order, which a real crystal may have lost at 300 K. Another order, even of nearly the same energy, can halve or double a heavy mass.", "Values are capped at 50 mₑ. A heavier mass is only rough, and the interpolation's noise can make it far too light.", "These masses can depend strongly on the U, and with the same U two codes differed by a quarter in one of our tests. Real carriers in such a crystal may hop as small polarons, which are left out.", "The remaining notes are on the crystal's structure and ground state.", "r²SCAN+U can choose the wrong magnetic order, or give one to a crystal that really has none."], "caution": "Some of these results are doubtful; see the notes after them.", "structure": {"cell": {"a": 9.639, "c": 8.008}, "sites": [["Sr", "3e", 0.3648, 0, 0], ["Sr", "3f", 0.3262, 0, 0.5], ["Sr", "6g", 0.0277, 0.6961, 0.7547], ["Fe", "1a", 0, 0, 0], ["Fe", "2d", "1/3", "2/3", 0.2357], ["Rh", "2c", 0, 0, 0.3389], ["Rh", "2d", "1/3", "2/3", 0.5719], ["Rh", "2d", "1/3", "2/3", 0.8945], ["O", "3f", 0.8366, 0, 0.5], ["O", "6g", 0.0064, 0.1612, 0.1771], ["O", "6g", 0.1563, 0.5099, 0.7346], ["O", "6g", 0.1826, 0.6834, 0.0545], ["O", "6g", 0.1905, 0.6887, 0.4103]], "relaxed_in": "r²SCAN+U (U = 2.5 eV on Fe)", "starting_structure": "a calculated one from the Materials Project"}, "values": {"electron_mass_mₑ": 2.1, "electron_masses_by_direction_mₑ": {"in the ab plane": "over 50", "along c": 0.7}, "electron_density_of_states_mass_mₑ": 6.2, "effective_density_of_conduction_states_at_300_K_per_cm3": 3.9e+20, "conduction_bottom_at": "A", "distance_to_the_next_conduction_band_of_its_spin_eV": 0.01, "distance_to_the_conduction_bottom_of_the_other_spin_eV": 0.02, "hole_mass_mₑ": 9.6, "hole_masses_by_direction_mₑ": {"in the ab plane": "over 50", "along c": 3.6}, "hole_density_of_states_mass_mₑ": 9.8, "effective_density_of_valence_states_at_300_K_per_cm3": 7.7e+20, "valence_top_at": "L", "distance_to_the_next_valence_band_of_its_spin_eV": 0.0, "distance_to_the_valence_top_of_the_other_spin_eV": 0.05}, "ground_state": {"method": "r²SCAN+U", "program": "dft", "energy_above_hull_meV_per_atom": 0, "magnetic_order": "ferrimagnetic", "kind_of_order_is_decided_in_this_method": false}, "notes_on_the_results": {"notes": ["The conduction band comes within 0.02 eV of its bottom at L too.", "Electrons, whose edge lies at A: 260 mₑ in the ab plane and 0.70 along c, with a harmonic mean of 2.10. Their band comes within 0.02 eV of that edge at L, where the gap counts as direct. Their density-of-states mass, that of one band with both spins which would hold as many carriers as all their valleys do, is 6.23 mₑ. At the edge's own wavevector, the next band of its spin lies 0.04 eV higher. Among the states within 0.1 eV of the edge, that vertical distance falls to about 0.01 eV. The other spin's edge lies about 0.02 eV higher.", "Holes, whose edge lies at L: 66 mₑ in the ab plane and 3.56 along c, with a harmonic mean of 9.63. Their density-of-states mass, that of one band with both spins which would hold as many carriers as all their valleys do, is 9.82 mₑ. At the edge's own wavevector, the next band of its spin lies 0.01 eV lower. Among the states within 0.1 eV of the edge, that vertical distance falls to zero. The other spin's edge lies about 0.05 eV lower.", "HSE06 puts the valence top at A, so the holes' masses may differ from these.", "The gap of these bands, 0.35 eV, is well under HSE06's, 1.41, but HSE06 can overstate the gaps of such compounds, so either may be the nearer.", "The real crystal may be a metal, without these band edges.", "The remaining notes are on the crystal's structure and ground state.", "The magnetic order is undecided, since the lowest states are too close to rank with confidence.", "The crystal has moments on Rh, which has no U, and in our tests on such compounds the gap in r²SCAN+U was typically a third of HSE06's.", "The ground state leaves out spin–orbit coupling, which is strong on Rh, and can change or remove the moments, and with them the order and any gap."], "on_the_method": {"known_error": "We have no test on magnets or on bands as narrow as its holes', whose masses depend strongly on the functional and the U, and whose real carriers often hop as small polarons."}}, "run_times": {"this_property": ["r²SCAN+U single point with band energies, 8 runs (48 atoms, 72 k-points, spin-polarised): from 61 s (bands at 23 k-points) to 5.8 min (bands at 160 k-points) on 16 vCPUs (AMD EPYC), summing to 35 min.", "BoltzTraP2, band interpolation and Boltzmann transport (48 atoms, 22 bands, 410 irreducible k-points): 7 s on 4 vCPUs (AMD EPYC).", "Together these used 9.4 vCPU-hours."]}}